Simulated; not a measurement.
{"formula": "ZrPdSi", "space_group": "Pnma", "property": "electron–phonon coupling and superconductivity", "method": {"name": "An attempt at harmonic phonons and their coupling to the electrons by linear response in r²SCAN, without spin–orbit coupling, and then at the isotropic Eliashberg equations, with an assumed μ* of 0.13, the conventional value (arXiv:cond-mat/9604124), which we take at the phonons' root mean square energy", "program": "dft"}, "notes": ["The DFT code relaxed the crystal again in r²SCAN, where its volume is the same. Linear response gave its harmonic phonons and their coupling to the electrons, on a mesh that stands for a supercell 12 Å wide. The electrons' smearing of 0.4 eV, with which the phonons were calculated, can hide a weak charge-density wave. For the sums over the Fermi surface, the phonons and their coupling were interpolated onto a much denser mesh."], "caution": "Some of these results are doubtful; see the notes after them.", "structure": {"cell": {"a": 6.637, "b": 3.898, "c": 7.614}, "sites": [["Zr", "4c", 0.026, 0.25, 0.1807], ["Pd", "4c", 0.1427, 0.25, 0.5616], ["Si", "4c", 0.2612, 0.25, 0.8774]], "relaxed_in": "r²SCAN", "starting_structure": "a calculated one from the Materials Project"}, "values": {"electron_phonon_coupling_lambda": null, "superconducting_temperature_K": null}, "ground_state": {"method": "r²SCAN", "program": "dft", "energy_above_hull_meV_per_atom": 0, "magnetic_order": "none"}, "notes_on_the_results": {"notes": ["No value is given. It is a semimetal or a poor metal, with a plasma energy of 1.0 eV in r²SCAN, whose few carriers depend too much on the functional and the mesh.", "The run's numbers follow all the same. They may be far off.", "Coupling: λ = 0.05, with 0.06 states per eV per atom at r²SCAN's Fermi level. The density of states is averaged over much less than 0.1 eV, and a mean over that range differs from it. The phonons that couple have a logarithmic mean of 21.4 meV and a root mean square of 26.3 meV, so λ⟨ω²⟩ = 33 meV². That product goes inversely as the mass of the atoms that move, so it weighs light atoms most, and compares the strength of scattering only between crystals of like masses. The highest phonon is 46.5 meV.", "Phonons under 19.8 meV give half of λ. By wavevector, the 5% of the zone that couples most strongly gives half. The three lowest of the 36 branches give 7%. By the atoms that move, Zr gives 0.02, Pd gives 0.02 and Si gives 0.01.", "Transition: the isotropic Eliashberg equations give none down to 0.1 K with an assumed repulsion of μ* = 0.13, or even 0.10.", "The coupling makes the electrons 1 + λ = 1.05 times as heavy, and with that their heat capacity over the temperature is γ = 0.42 mJ/(mol K²) per formula unit. The bands alone give a plasma energy of E = 1.0 eV and a Fermi speed of v = 0.35 × 10⁶ m/s, in the mean over directions. With no isotropic transition, no gap, penetration depth or coherence length is given.", "With an eighth of the points on the mesh for the Fermi surface, λ comes out within 1%. The full mesh's density of states is within 3% of the converged one. The phonons' own mesh wasn't refined. At q = (0, 0, 0.5), q = (0, 0.5, 0), q = (0, 0.5, 0.5), q = (0.5, 0, 0.5), q = (0.5, 0.5, 0) and q = (0.5, 0.5, 0.5) in the reciprocal axes of the cell that is given, where a distortion would double the primitive cell, the phonons are merely interpolated, so an instability there could be missed."], "on_the_method": {"known_error": "In our tests on 39 superconductors it gave 0.3 to 5.5 times the measured transition temperature, and typically 1.3 times, on 20 its λ was typically 1.5 times the value inferred from experiment, and a few metals that hardly superconduct, or don't, got transitions of up to 12 K. Those runs had passed the checks that this one failed."}}, "run_times": {"this_property": ["r²SCAN single point, 2 runs (12 atoms): 7 s (54 k-points) and 29 s (450 k-points) on 4 vCPUs (AMD EPYC).", "r²SCAN relaxation (12 atoms, 200 k-points, 3 steps): 7 s on 16 vCPUs (AMD EPYC).", "r²SCAN DFPT electron–phonon coupling with its ground state, Boltzmann resistivity and Eliashberg equations (12 atoms, 324 k-points, 12-point q-mesh, 6,144-point fine k- and q-mesh): 66 min on 60 vCPUs (AMD EPYC).", "Together these used 66 vCPU-hours."]}}